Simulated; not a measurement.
{"defect": "N in place of O", "place": "1.1 Å into the amorphous InGa₃Zn₂O₈ from interface 1, amorphous InGa₃Zn₂O₈ under amorphous Al₂O₃", "stack": "amorphous Al₂O₃ on amorphous InGa₃Zn₂O₈", "series": ["N on the O site in a stack of amorphous Al₂O₃ on amorphous InGa₃Zn₂O₈, by its depth at interface 1, amorphous InGa₃Zn₂O₈ under amorphous Al₂O₃"], "model": "The clean cell has 270 atoms and is 11.0 × 11.0 Å in the plane. It repeats 14 Å of amorphous InGa₃Zn₂O₈ and 11 Å of amorphous Al₂O₃, with no vacuum. The periodic stack has 14 Å of amorphous InGa₃Zn₂O₈ and 11 Å of amorphous Al₂O₃, with two abrupt interfaces and no hydrogen. Both glasses were melted and quenched together, with walls to keep their cations from mixing, on the learned potential NEP89, and then annealed on the learned potential PET-MAD, while a restraint kept the layers from polarising along the normal. This one was chosen from 8 that r²SCAN relaxed, by their energies, gaps, built-in fields and odd coordinations. It was quenched as InGaZnO₄, and Ga then replaced half of the In, evenly in depth and on the sites with fewer neighbours. r²SCAN aged it by keeping whichever of 1022 local disturbances lowered it, and relaxed its atoms and its period at a fixed area. The glass rearranged on that replacement, with atoms moving by up to 2.2 Å, so a site may have other neighbours than in the InGaZnO₄ stack. It is one model of many possible local structures.", "method": "Plane-wave PAW DFT in our DFT code, with waves that fade out about a cutoff of 510 eV and end at 561, the one k-point (¼, ¼, ¼) and 0.01 eV of Gaussian smearing. The meta-GGA r²SCAN and the screened hybrid HSE06 each relaxed all the atoms, at a fixed lattice. The learned potential PET-MAD, which knows no charge, relaxed 46 starts near this site and proposed 13 forms. Rough neutral single points, and then the relaxed states' orbitals, suggested which charges could be stable with the Fermi level between about 0.0 and 4.5 eV on HSE06's scale below. No charge past ±4 was tried, nor past ±2 in a cell that differs from the clean one only by an O atom or an added H. This case is an exception, as its search went on to +5. r²SCAN relaxed the likeliest forms, and some that were built by rule, with the charge +5, +4, +3, +2, +1, 0 or −1. In each charge that it held, it also relaxed any new form among the lowest two that another learned potential found from those forms and 32 or more distortions. That search had two rounds, whose starts and forms are counted together, repeats included. The second had more and other distortions, and handed up to twice as many forms to r²SCAN. In the end, in the model of the images, one Gaussian and its dipole were replaced, unless that gave a lower energy, by three Gaussian charges of either sign, at the defect's centre and 4 Å above and below it, which add up to its own and are fitted to the far atoms' potential. The forms were then ranked again. HSE06 relaxed the lowest of them and further starts, with the charge +5, +4, +3, +2, +1, 0 or −1. Each charge's lowest state was then solved again, in every functional, with a free spin and a search for lower electronic states. A charge counts only if it stays at the defect. Its periodic images are removed by this study's own solution of Komsa and Pasquarello's model, with a Gaussian charge and a fitted dipole between layers of calculated permittivity, lined up at the far atoms. As a check, HSE06 relaxed each state again in a cell of twice the area, without that search. A layer's band edges are calculated apart, in the same functional on a k-mesh, and lined up by the potential at its inner atoms. They are the bulk material's, and lack a thin layer's confinement, though a monolayer's are those of the lone sheet. A crystal's have r²SCAN's shift from spin–orbit coupling, which nothing else has, and a glass's lie in the tails of its bands. No energy has vibrations or temperature.", "known_errors": "Against 10 measured levels of dangling bonds at Si and SiC under SiO₂, HSE06 was 0.58 eV off on average (28% of the gap). That failed our check, as it did no better between like cases than predicting no change. On Si its +1/0 levels were on average 0.31 eV too low (28%), and its 0/−1 levels 0.13 eV too high (12%). On SiC those of a C adatom over a second-layer C, which may not be the measured centre, were 2.01 eV too high (62%). Against 46 measured levels of main-group defects in bulk crystals, placed in the middle of such stacks' channels, HSE06 gave a value for 43, and was 0.13 eV off on average (7% of the gap). That missed our marks, but beat predicting no change between like cases. Against 24 measured levels of transition metals placed likewise, HSE06 was 0.18 eV off on average (13% of the gap). That passed our check. Against 9 measured levels in insulators, which are less surely assigned, HSE06 gave a value for 7, and was 0.54 eV off on average (8% of the insulator's calculated gap), mostly too low. That missed our marks, but beat predicting no change between like cases. Against 36 measured valence offsets at insulators, HSE06 was 0.73 eV off on average (36% of their size), mostly too low. That missed our marks, but beat predicting no change between like cases. HSE06's isotropic hyperfine couplings were a median of 22% from 9 measured ones. That missed our marks, but beat predicting no change between like cases. A 4×4 k-mesh moved r²SCAN's formation energies of seven defects by up to 0.03 eV (about 1%) in a stack on Si that is 12 Å wide, and a Si vacancy's by 0.18 eV (about 5%) in one of 11 Å. The search for forms had one round unless the method says two, and it can miss a lower one, above all in a glass. After one round, a harder search put some charge over 0.1 eV lower in r²SCAN in 18 of 70 random defects, by 0.55 eV on average (19% of those formation energies) and up to 1.3. After two, a third round did so in 8 of 50 others, by 0.47 eV on average (23% of those formation energies) and up to 1.0. A state with fewer than two unpaired electrons had our DFT code's light search for lower electronic states, and its standard one lowered none of 180 such states. In 139 defects, VASP's r²SCAN levels on the same structures differed by 0.02 eV on average (0.8% of the first layer's HSE06 gap).", "notes": ["In HSE06 these atoms have left their sites in the clean stack, by up to 2.3 Å: in charge +5 and +4, N271 and O83; in charge +3, +2 and +1, N271. The energies and levels of such a charge include that rearrangement.", "In HSE06's charge +5, +4 and +3 the stack has rebonded well beyond the defect, and an atom over 5 Å away has moved by over 1 Å. Its energy and levels include that rearrangement.", "In HSE06's charge +3, +2 and +1 the atoms that have moved or rebonded reach nearly or right across the cell, so that form may need its own periodic images. ", "In HSE06 the far atoms' potential fits the model of charge +5 and +4 poorly, so its correction is less sure.", "A level within about 1 eV of an edge of amorphous InGa₃Zn₂O₈ may be that of a carrier which the glass traps by itself, beside the defect.", "In charge +4 it lies 0.2 Å into the amorphous Al₂O₃ from interface 1, amorphous InGa₃Zn₂O₈ under amorphous Al₂O₃.", "In HSE06 the valence band of amorphous Al₂O₃ reaches into the gap of amorphous InGa₃Zn₂O₈, to 0.25 eV, so a level or a Fermi level under that lies in that band."], "conventions": "Edges, levels and orbitals count from each functional's own valence edge of amorphous InGa₃Zn₂O₈, where that layer comes nearest to the defect. A formation energy has the Fermi level there, and exchanges atoms with N₂ molecules and O₂ molecules. Atoms keep their numbers in the clean stack. The near atoms' places count from the defect's centre, with z across the layers. Each is at its periodic image nearest that, so a bond may cross the cell's edge. An IAO charge is an atom's charge in our DFT code's intrinsic atomic orbitals. A distortion includes any shift of whole layers against each other, which so small a cell can exaggerate.", "the_site_in_the_clean_stack_in_HSE06": {"atoms": [{"atom": "O117", "bonds_angstrom": ["Ga 1.839", "Ga 1.956", "In 2.227"], "bond_angles_degrees": [106.1, 108.5, 116.2], "iao_charge": -0.8}]}, "band_edges_eV": {"HSE06": {"amorphous InGa₃Zn₂O₈": {"valence": 0.0, "conduction": 2.86}, "amorphous Al₂O₃": {"valence": 0.25, "conduction": 5.69}}, "HISS": {"amorphous InGa₃Zn₂O₈": {"valence": 0.0, "conduction": 3.81}, "amorphous Al₂O₃": {"valence": 0.19, "conduction": 6.7}}, "TASK": {"amorphous InGa₃Zn₂O₈": {"valence": 0.0, "conduction": 2.71}, "amorphous Al₂O₃": {"valence": 0.15, "conduction": 6.26}}, "r²SCAN": {"amorphous InGa₃Zn₂O₈": {"valence": 0.0, "conduction": 1.71}, "amorphous Al₂O₃": {"valence": 0.19, "conduction": 4.56}}}, "lowest held charges as the Fermi level rises through the gap of amorphous InGa₃Zn₂O₈": {"HSE06": ["+5", "+4", "+3", "+2", "−1"], "HISS": ["+5", "+4", "+3", "+2", "−1"], "TASK": ["+5", "+4", "+3", "−1"], "r²SCAN": ["+4", "+3", "+2", "−1"]}, "charge_transition_levels": [{"charges": "+5/+4", "eV": {"HSE06": 0.9, "HISS": 1.29, "TASK": 0.1, "r²SCAN": -0.05}, "against amorphous InGa₃Zn₂O₈": {"in the gap": ["HSE06", "HISS", "TASK"], "under the valence edge": ["r²SCAN"]}, "in_HSE06": {"both_charges_can_be_the_lowest": true, "mass_weighted_distortion_angstrom_root_u": 6.7, "note": "The two charges differ in their bonds, so the distortion and any relaxation energy include that rebonding, which may have a barrier.", "from the edges of amorphous InGa₃Zn₂O₈, eV": {"over_valence": 0.9, "under_conduction": 1.96}, "from the edges of amorphous Al₂O₃, eV": {"over_valence": 0.64, "under_conduction": 4.8}, "at the fixed atoms of charge +5": {"vertical_level_eV": 2.92, "relaxation_energy_eV": 2.03}, "eV in a cell of twice the area": 0.9}}, {"charges": "+4/+3", "eV": {"HSE06": 1.44, "HISS": 1.67, "TASK": 0.38, "r²SCAN": 0.39}, "against amorphous InGa₃Zn₂O₈": {"in the gap": ["HSE06", "HISS", "TASK", "r²SCAN"]}, "in_HSE06": {"both_charges_can_be_the_lowest": true, "mass_weighted_distortion_angstrom_root_u": 19.9, "note": "The two charges differ in their bonds, so the distortion and any relaxation energy include that rebonding, which may have a barrier.", "from the edges of amorphous InGa₃Zn₂O₈, eV": {"over_valence": 1.44, "under_conduction": 1.42}, "from the edges of amorphous Al₂O₃, eV": {"over_valence": 1.19, "under_conduction": 4.25}}}, {"charges": "+3/+2", "eV": {"HSE06": 1.74, "HISS": 2.33, "TASK": 1.08, "r²SCAN": 0.87}, "against amorphous InGa₃Zn₂O₈": {"in the gap": ["HSE06", "HISS", "TASK", "r²SCAN"]}, "in_HSE06": {"both_charges_can_be_the_lowest": true, "mass_weighted_distortion_angstrom_root_u": 10.7, "note": "The two charges differ in their bonds, so the distortion and any relaxation energy include that rebonding, which may have a barrier.", "note_on_the_distortion": "Its largest move is Zn60's, about 5 Å from the defect, and may be a rearrangement of the stack's own. The atoms within 5 Å of the defect give 5.8 Å√u.", "from the edges of amorphous InGa₃Zn₂O₈, eV": {"over_valence": 1.74, "under_conduction": 1.12}, "from the edges of amorphous Al₂O₃, eV": {"over_valence": 1.48, "under_conduction": 3.96}, "at the fixed atoms of charge +3": {"vertical_level_eV": 3.49, "relaxation_energy_eV": 1.76}, "at the fixed atoms of charge +2": {"vertical_level_eV": -0.27, "relaxation_energy_eV": 2.01}}}, {"charges": "+2/+1", "eV": {"HSE06": 2.34, "HISS": 3.02, "TASK": 1.36, "r²SCAN": 1.4}, "against amorphous InGa₃Zn₂O₈": {"in the gap": ["HSE06", "HISS", "TASK", "r²SCAN"]}, "in_HSE06": {"both_charges_can_be_the_lowest": false, "mass_weighted_distortion_angstrom_root_u": 5.5, "note": "The two charges differ in their bonds, so the distortion and any relaxation energy include that rebonding, which may have a barrier.", "from the edges of amorphous InGa₃Zn₂O₈, eV": {"over_valence": 2.34, "under_conduction": 0.52}, "from the edges of amorphous Al₂O₃, eV": {"over_valence": 2.09, "under_conduction": 3.35}, "at the fixed atoms of charge +1": {"vertical_level_eV": 0.42, "relaxation_energy_eV": 1.92}}}, {"charges": "+2/−1", "eV": {"HSE06": 2.14, "HISS": 2.74, "TASK": 1.04, "r²SCAN": 1.16}, "against amorphous InGa₃Zn₂O₈": {"in the gap": ["HSE06", "HISS", "TASK", "r²SCAN"]}, "in_HSE06": {"both_charges_can_be_the_lowest": true, "mass_weighted_distortion_angstrom_root_u": 28.6, "note": "The two charges differ in their bonds, so the distortion and any relaxation energy include that rebonding, which may have a barrier.", "from the edges of amorphous InGa₃Zn₂O₈, eV": {"over_valence": 2.14, "under_conduction": 0.72}, "from the edges of amorphous Al₂O₃, eV": {"over_valence": 1.88, "under_conduction": 3.56}}}, {"charges": "+1/0", "eV": {"HSE06": 2.37, "HISS": 2.76, "TASK": 1.1, "r²SCAN": 1.27}, "against amorphous InGa₃Zn₂O₈": {"in the gap": ["HSE06", "HISS", "TASK", "r²SCAN"]}, "in_HSE06": {"both_charges_can_be_the_lowest": false, "mass_weighted_distortion_angstrom_root_u": 27.3, "note": "The two charges differ in their bonds, so the distortion and any relaxation energy include that rebonding, which may have a barrier.", "from the edges of amorphous InGa₃Zn₂O₈, eV": {"over_valence": 2.37, "under_conduction": 0.49}, "from the edges of amorphous Al₂O₃, eV": {"over_valence": 2.11, "under_conduction": 3.32}}}, {"charges": "0/−1", "eV": {"HSE06": 1.7, "HISS": 2.44, "TASK": 0.66, "r²SCAN": 0.82}, "against amorphous InGa₃Zn₂O₈": {"in the gap": ["HSE06", "HISS", "TASK", "r²SCAN"]}, "in_HSE06": {"both_charges_can_be_the_lowest": false, "mass_weighted_distortion_angstrom_root_u": 12.3, "note": "The two charges differ in their bonds, so the distortion and any relaxation energy include that rebonding, which may have a barrier.", "from the edges of amorphous InGa₃Zn₂O₈, eV": {"over_valence": 1.7, "under_conduction": 1.16}, "from the edges of amorphous Al₂O₃, eV": {"over_valence": 1.44, "under_conduction": 3.99}, "at the fixed atoms of charge 0": {"vertical_level_eV": 3.13, "relaxation_energy_eV": 1.44}, "eV in a cell of twice the area": 1.74}}], "U = E(q+1) + E(q−1) − 2E(q), in eV, by q": {"+4": {"HSE06": 0.55, "HISS": 0.38, "TASK": 0.28, "r²SCAN": 0.43}, "+3": {"HSE06": 0.29, "HISS": 0.67, "TASK": 0.7, "r²SCAN": 0.48}, "+2": {"HSE06": 0.61, "HISS": 0.69, "TASK": 0.28, "r²SCAN": 0.53}, "+1": {"HSE06": 0.03, "HISS": -0.26, "TASK": -0.26, "r²SCAN": -0.13}, "0": {"HSE06": -0.67, "HISS": -0.33, "TASK": -0.44, "r²SCAN": -0.46}}, "charge_states": [{"charge": "+5", "formation_energy_eV": {"HSE06": -4.38, "HISS": -6.73, "r²SCAN": 0.6}, "in_HSE06": {"net_spin_moment_mu_B": 0, "atoms": [{"atom": "N271", "bonds_angstrom": {"O83": 1.231, "O225": 1.241}, "bond_angles_degrees": [113.8], "iao_charge": 0.4}, {"atom": "Ga6", "bonds_angstrom": {"O266": 1.845, "O224": 1.872, "O75": 1.896, "O85": 1.906}, "bond_angles_degrees": [92.6, 94.1, 95.2, 103.8, 134.3, 146.1], "iao_charge": 1.07, "iao_charge_in_the_clean_stack": 1.05}, {"atom": "O258", "bonds_angstrom": {"Zn50": 1.916, "Zn41": 1.955, "In23": 2.023}, "bond_angles_degrees": [102.1, 102.3, 124.8], "iao_charge": -1.08, "iao_charge_in_the_clean_stack": -1.04}, {"atom": "Ga25", "bonds_angstrom": {"O106": 1.888, "O122": 1.918, "O229": 1.918, "O205": 2.086, "O134": 2.184}, "iao_charge": 1.12, "iao_charge_in_the_clean_stack": 1.15}, {"atom": "O225", "bonds_angstrom": {"N271": 1.241, "Ga7": 1.963}, "bond_angles_degrees": [115.5], "iao_charge": -0.29, "iao_charge_in_the_clean_stack": -0.8}, {"atom": "In31", "bonds_angstrom": {"O112": 2.026, "O70": 2.08, "O130": 2.116, "O206": 2.186, "O75": 2.366}, "iao_charge": 1.25, "iao_charge_in_the_clean_stack": 1.26}, {"atom": "O106", "bonds_angstrom": {"Ga11": 1.888, "Ga25": 1.888, "Al179": 1.946}, "bond_angles_degrees": [93.9, 102.4, 126.5], "iao_charge": -0.8, "iao_charge_in_the_clean_stack": -0.79}, {"atom": "In36", "bonds_angstrom": {"O261": 2.106, "O242": 2.108, "O206": 2.192, "O245": 2.204, "O75": 2.204}, "iao_charge": 1.22, "iao_charge_in_the_clean_stack": 1.21}], "new_bonds_angstrom": {"Ga3–O103": 2.19, "Ga8–O130": 1.85, "Ga8–O218": 2.22, "Ga25–O134": 2.18, "Ga25–O205": 2.09, "In31–O75": 2.37, "Zn44–O259": 2.23, "Zn44–O264": 2.06, "Zn46–O136": 2.29, "Zn60–O95": 2.24, "O73–Al151": 1.94, "O83–N271": 1.23, "O97–Al187": 2.02, "O139–Al141": 2.08, "Al147–O233": 1.74, "Al150–O236": 1.96, "Al168–O250": 1.84, "Al188–O229": 2.25, "O225–N271": 1.24}, "broken_bonds_angstrom": {"Ga6–O258": 2.67, "Ga25–O225": 2.91, "In31–O106": 2.76, "In36–O70": 2.72, "In40–O130": 2.76, "Zn44–O83": 4.52, "Zn44–O253": 3.4, "Zn46–O77": 2.49, "O83–Al168": 3.83, "Al146–O225": 2.89, "Al147–O259": 3.04, "Al151–O233": 2.47, "Al171–O205": 2.38, "Al187–O249": 2.31}, "largest_move_of_a_host_atom_angstrom": {"within 5 Å": 2.16, "beyond": 1.17}, "localised_orbitals": [{"eV": 2.2, "spin": "both", "filling": 0.0, "share_on_the_near_atoms": 0.97, "largest_shares": {"N271": 0.48, "O83": 0.23, "O225": 0.2}}], "included_correction_for_periodic_images_eV": 2.2, "near_atoms_angstrom": {"O83": [0.51, -0.66, 0.05], "N271": [-0.28, -0.64, 0.99], "Ga8": [1.51, 1.0, -0.58], "O225": [-0.83, -1.73, 1.21], "O130": [0.24, 2.35, -0.72], "O204": [1.68, 1.62, 1.17], "O218": [0.96, 0.14, -2.55], "O106": [-2.48, 1.26, 0.87], "Ga25": [-1.48, 0.84, 2.41], "O70": [-2.09, 0.12, -2.1], "Ga39": [-0.66, -0.86, -2.9], "In31": [-1.65, 2.1, -1.62], "Ga7": [-0.56, -3.11, -0.17], "O102": [-0.6, -2.49, -1.89], "Al149": [0.57, 3.0, 0.99], "O253": [3.2, 0.97, -1.21], "O229": [0.16, 1.07, 3.39], "O134": [-0.96, 2.89, 1.9], "O122": [-2.48, -0.61, 3.16], "O206": [-0.58, 2.34, -3.51], "Al179": [-2.69, 3.19, 1.03], "O112": [-2.22, 3.74, -0.57], "Ga11": [-4.33, 0.96, 0.62], "O261": [-1.24, -0.53, -4.64], "O205": [-2.34, 1.75, 4.08], "In36": [-2.23, 1.32, -4.53], "O75": [-2.99, 3.01, -3.35], "O245": [-4.12, 0.27, -4.1], "O85": [5.27, 2.48, -3.1], "O242": [-1.59, 2.06, -6.4], "Ga6": [-4.62, 3.94, -3.61], "Zn41": [3.57, -5.15, -4.16], "In23": [3.03, 3.11, -6.32], "O258": [4.18, 4.23, -5.09], "O224": [-3.96, 4.97, -5.03], "O266": [-5.42, 5.4, -2.81], "Zn50": [-5.49, 4.93, -6.28]}}, "change of HSE06's formation energy in a cell of twice the area, eV": -0.01, "higher_forms_without_the_electronic_search": {"r²SCAN": [{"eV_higher": 0.6, "net_spin_moment_mu_B": 0, "new_bonds_angstrom": {"Ga3–O103": 2.2, "Ga7–N271": 2.06, "Ga8–O130": 1.86, "Ga25–O134": 2.23, "Ga25–O205": 2.04, "In31–O75": 2.32, "Zn44–O264": 2.0, "Zn60–O95": 2.21, "O73–Al151": 1.95, "O83–N271": 1.26, "O97–Al187": 2.02, "O139–Al141": 2.09, "Al147–O233": 1.75, "Al150–O236": 1.97, "Al168–O250": 1.85, "O225–N271": 1.21}, "broken_bonds_angstrom": {"Ga6–O258": 2.66, "Ga7–O225": 2.95, "In31–O106": 2.78, "In36–O70": 2.72, "In40–O130": 2.91, "Zn44–O83": 3.94, "Zn44–O253": 3.34, "O83–Al168": 3.42, "Al146–O225": 3.99, "Al147–O259": 3.08, "Al151–O233": 2.49, "Al171–O205": 2.47, "Al187–O249": 2.32}}]}}, {"charge": "+4", "formation_energy_eV": {"HSE06": -3.49, "HISS": -5.45, "r²SCAN": 0.56}, "in_HSE06": {"net_spin_moment_mu_B": 1, "atoms": [{"atom": "N271", "bonds_angstrom": {"O83": 1.308, "O225": 1.348, "Ga25": 2.04}, "bond_angles_degrees": [108.7, 112.3, 129.7], "iao_charge": 0.18}, {"atom": "Ga6", "bonds_angstrom": {"O266": 1.836, "O75": 1.875, "O224": 1.88, "O85": 1.915}, "bond_angles_degrees": [91.9, 94.7, 96.5, 104.6, 133.0, 144.2], "iao_charge": 1.07, "iao_charge_in_the_clean_stack": 1.05}, {"atom": "O258", "bonds_angstrom": {"Zn50": 1.911, "Zn41": 1.956, "In23": 2.02}, "bond_angles_degrees": [102.7, 102.7, 125.4], "iao_charge": -1.09, "iao_charge_in_the_clean_stack": -1.04}, {"atom": "Ga25", "bonds_angstrom": {"O122": 1.913, "O106": 1.934, "O229": 1.954, "N271": 2.04, "O134": 2.169}, "iao_charge": 1.12, "iao_charge_in_the_clean_stack": 1.15}, {"atom": "O225", "bonds_angstrom": {"N271": 1.348, "Ga7": 1.942, "Al146": 2.046}, "bond_angles_degrees": [106.0, 117.9, 125.7], "iao_charge": -0.42, "iao_charge_in_the_clean_stack": -0.8}, {"atom": "In40", "bonds_angstrom": {"O90": 2.024, "O105": 2.095, "O78": 2.095, "O103": 2.105}, "bond_angles_degrees": [99.3, 103.1, 107.4, 108.4, 110.1, 126.0], "iao_charge": 1.3, "iao_charge_in_the_clean_stack": 1.28}, {"atom": "O130", "bonds_angstrom": {"Ga8": 1.863, "Al149": 1.878, "In31": 2.099}, "bond_angles_degrees": [94.1, 121.4, 126.3], "iao_charge": -0.84, "iao_charge_in_the_clean_stack": -0.86}, {"atom": "Zn44", "bonds_angstrom": {"O74": 1.927, "O193": 2.061, "O264": 2.077, "O259": 2.162}, "bond_angles_degrees": [82.6, 90.5, 90.8, 104.7, 154.9, 157.6], "iao_charge": 1.53, "iao_charge_in_the_clean_stack": 1.52}], "new_bonds_angstrom": {"Ga3–O103": 2.26, "Ga8–O130": 1.86, "Ga8–O218": 2.25, "Ga25–O134": 2.17, "Ga25–N271": 2.04, "In31–O75": 2.42, "Zn44–O259": 2.16, "Zn44–O264": 2.08, "Zn60–O95": 2.29, "O73–Al151": 1.97, "O83–N271": 1.31, "O97–Al187": 2.03, "O139–Al141": 2.14, "Al147–O233": 1.75, "Al150–O236": 1.98, "Al168–O250": 1.84, "Al188–O229": 2.16, "O225–N271": 1.35}, "broken_bonds_angstrom": {"Ga6–O258": 2.73, "Ga25–O225": 2.84, "In40–O130": 2.8, "Zn44–O83": 4.66, "Zn44–O253": 3.42, "Zn46–O77": 2.48, "O83–Al168": 3.87, "Al147–O259": 3.07, "Al151–O233": 2.47, "Al187–O249": 2.3}, "largest_move_of_a_host_atom_angstrom": {"within 5 Å": 2.27, "beyond": 1.2}, "hirshfeld_spins": {"N271": 0.55, "O83": 0.22, "O225": 0.13}, "hyperfine_couplings_MHz": [{"atom": "N271", "isotope": "N-14", "isotropic": 49.7, "principal_values": [10.6, 11.8, 126.6]}, {"atom": "O83", "isotope": "O-17", "isotropic": -26.1, "principal_values": [-107.1, 13.0, 15.9]}, {"atom": "Ga25", "isotope": "Ga-69", "isotropic": 66.1, "principal_values": [59.7, 60.6, 78.1]}, {"atom": "O225", "isotope": "O-17", "isotropic": -14.0, "principal_values": [-61.9, 8.7, 11.2]}], "localised_orbitals": [{"eV": -0.26, "spin": "up", "filling": 1.0, "share_on_the_near_atoms": 0.94, "largest_shares": {"N271": 0.43, "O83": 0.25, "O225": 0.18}}, {"eV": 3.29, "spin": "down", "filling": 0.0, "share_on_the_near_atoms": 0.94, "largest_shares": {"N271": 0.5, "O83": 0.19, "O225": 0.12}}], "included_correction_for_periodic_images_eV": 1.36, "near_atoms_angstrom": {"O83": [0.37, -0.76, 0.12], "N271": [-0.18, -0.76, 1.31], "Ga8": [1.42, 0.84, -0.48], "O130": [0.25, 2.29, -0.66], "O204": [1.66, 1.54, 1.22], "O225": [-0.64, -2.0, 1.57], "Ga25": [-1.29, 0.68, 2.23], "O218": [0.92, 0.09, -2.55], "O106": [-2.44, 1.23, 0.77], "Ga7": [-0.51, -2.99, -0.1], "In31": [-1.65, 2.06, -1.53], "O70": [-2.14, 0.13, -2.18], "Ga39": [-0.69, -0.89, -2.89], "O102": [-0.63, -2.49, -1.87], "Al149": [0.62, 2.97, 1.05], "O253": [3.11, 0.92, -1.17], "O134": [-0.96, 2.8, 1.9], "O229": [0.18, 1.04, 3.46], "O74": [3.39, -1.88, -0.8], "O122": [-2.45, -0.52, 3.15], "Al146": [-0.35, -3.03, 3.31], "O78": [2.21, 3.02, -2.78], "O105": [1.14, 4.54, 0.45], "O264": [-4.17, -1.94, 1.09], "O193": [-5.04, -0.05, -0.68], "In40": [1.5, 4.6, -1.61], "O259": [4.01, -2.53, 1.97], "Zn44": [4.96, -1.57, 0.28], "O75": [-3.01, 2.98, -3.3], "O90": [-0.14, 5.34, -2.53], "O103": [2.98, -4.97, -2.04], "O85": [5.22, 2.44, -3.08], "Ga6": [-4.63, 3.9, -3.57], "Zn41": [3.51, -5.18, -4.14], "In23": [2.99, 3.08, -6.31], "O258": [4.12, 4.21, -5.08], "O224": [-3.99, 4.92, -5.01], "O266": [-5.38, 5.37, -2.78], "Zn50": [5.47, 4.9, -6.24]}}, "change of HSE06's formation energy in a cell of twice the area, eV": -0.01, "higher_forms_without_the_electronic_search": {"r²SCAN": [{"eV_higher": 0.05, "net_spin_moment_mu_B": 1, "new_bonds_angstrom": {"Ga3–O103": 2.24, "Ga8–O130": 1.88, "Ga8–O218": 2.2, "Ga25–O134": 2.17, "Ga25–N271": 2.03, "In31–O75": 2.4, "Zn44–O259": 2.15, "Zn44–O264": 2.08, "Zn60–O95": 2.22, "O83–N271": 1.32, "O97–Al187": 1.97, "Al147–O233": 1.79, "Al150–O236": 2.0, "Al168–O250": 1.85, "Al188–O229": 2.19, "O225–N271": 1.37}, "broken_bonds_angstrom": {"Ga6–O258": 2.63, "Ga25–O225": 2.83, "In40–O130": 2.7, "Zn44–O83": 4.7, "Zn44–O253": 3.4, "O83–Al168": 3.88, "Al147–O259": 3.06, "Al187–O249": 2.48}}, {"eV_higher": 0.32, "net_spin_moment_mu_B": 1, "new_bonds_angstrom": {"Ga3–O103": 2.3, "Ga8–O130": 1.83, "Ga8–O218": 2.06, "Ga8–N271": 2.09, "In31–O75": 2.39, "Zn44–O259": 2.21, "Zn44–O264": 2.03, "Zn60–O95": 2.15, "O83–N271": 1.17, "O97–Al187": 1.97, "Al147–O233": 1.79, "Al150–O236": 2.0, "Al168–O250": 1.88}, "broken_bonds_angstrom": {"Ga6–O258": 2.79, "Ga8–O83": 2.86, "In31–O106": 2.63, "In40–O130": 2.56, "Zn44–O83": 3.31, "Zn44–O253": 3.46, "O106–Al179": 2.62, "Al147–O259": 3.02, "Al187–O249": 2.47}}, {"eV_higher": 1.31, "net_spin_moment_mu_B": 1, "new_bonds_angstrom": {"Ga3–O103": 2.24, "Ga8–O130": 1.86, "Ga8–N271": 2.04, "In31–O75": 2.36, "Zn60–O95": 2.04, "Zn60–O126": 2.1, "Zn60–O263": 2.23, "O83–N271": 1.26, "O97–Al187": 2.01, "Al150–O236": 2.12, "Al168–O250": 2.17, "O225–N271": 1.47}, "broken_bonds_angstrom": {"Ga6–O258": 2.7, "Ga8–O83": 2.72, "In40–O130": 2.69, "Zn44–O83": 3.33, "Zn53–O253": 2.78, "Zn60–O129": 2.89, "Zn60–O140": 2.35, "Al146–O225": 3.54, "Al187–O249": 2.37}}, {"eV_higher": 1.35, "net_spin_moment_mu_B": 1, "new_bonds_angstrom": {"Ga3–O103": 2.17, "Ga8–O130": 1.85, "Ga25–O134": 2.12, "Ga25–N271": 2.06, "Ga34–O135": 2.13, "Zn44–O129": 2.24, "Zn60–O95": 2.02, "Zn60–O126": 2.04, "Zn60–O263": 2.12, "O83–N271": 1.41, "O225–N271": 1.29}, "broken_bonds_angstrom": {"Ga25–O225": 2.79, "Ga32–O135": 2.56, "In36–O70": 2.73, "In40–O130": 3.19, "Zn44–O83": 3.83, "Zn53–O253": 2.8, "Zn60–O129": 3.02, "Zn60–O140": 2.58, "Al146–O225": 2.58}}]}}, {"charge": "+3", "formation_energy_eV": {"HSE06": -2.04, "HISS": -3.78, "r²SCAN": 0.94}, "in_HSE06": {"net_spin_moment_mu_B": 2, "atoms": [{"atom": "N271", "bonds_angstrom": {"O83": 1.222, "Ga8": 1.994}, "bond_angles_degrees": [113.8], "iao_charge": -0.1}, {"atom": "O83", "bonds_angstrom": {"N271": 1.222, "Al168": 2.051}, "bond_angles_degrees": [161.6], "iao_charge": -0.2, "iao_charge_in_the_clean_stack": -0.96}, {"atom": "Ga6", "bonds_angstrom": {"O266": 1.802, "O75": 1.85, "O224": 1.889, "O85": 1.9}, "bond_angles_degrees": [92.2, 96.7, 98.9, 107.7, 128.0, 138.2], "iao_charge": 1.06, "iao_charge_in_the_clean_stack": 1.05}, {"atom": "O258", "bonds_angstrom": {"Zn50": 1.894, "Zn41": 1.94, "In23": 2.007}, "bond_angles_degrees": [104.0, 104.5, 126.9], "iao_charge": -1.11, "iao_charge_in_the_clean_stack": -1.04}, {"atom": "Ga8", "bonds_angstrom": {"O253": 1.817, "O204": 1.84, "O130": 1.84, "N271": 1.994}, "bond_angles_degrees": [83.2, 90.8, 106.0, 108.6, 115.0, 135.4], "iao_charge": 1.04, "iao_charge_in_the_clean_stack": 1.05}, {"atom": "Ga12", "bonds_angstrom": {"O74": 1.788, "O268": 1.825, "O119": 1.91, "O259": 1.941}, "bond_angles_degrees": [82.6, 106.4, 107.1, 107.2, 112.4, 130.5], "iao_charge": 1.11, "iao_charge_in_the_clean_stack": 1.09}, {"atom": "O103", "bonds_angstrom": {"Ga3": 1.916, "Zn41": 1.961, "In40": 2.035}, "bond_angles_degrees": [112.4, 112.5, 117.9], "iao_charge": -0.94, "iao_charge_in_the_clean_stack": -0.92}, {"atom": "In31", "bonds_angstrom": {"O130": 2.056, "O112": 2.067, "O70": 2.105, "O206": 2.256, "O75": 2.329}, "iao_charge": 1.26, "iao_charge_in_the_clean_stack": 1.26}], "new_bonds_angstrom": {"Ga3–O103": 1.92, "Ga8–O130": 1.84, "Ga8–N271": 1.99, "Ga12–O259": 1.94, "In31–O75": 2.33, "Ga39–O72": 2.23, "Zn44–O264": 1.98, "Zn60–O95": 2.29, "O83–N271": 1.22, "O97–Al187": 1.96, "Al147–O233": 1.79, "Al150–O236": 2.0, "Al168–O250": 1.9}, "broken_bonds_angstrom": {"Ga6–O258": 2.91, "Ga8–O83": 2.73, "Ga12–O103": 3.18, "In31–O106": 2.63, "In40–O130": 3.03, "Zn44–O83": 3.73, "Zn44–O253": 3.25, "O106–Al179": 2.67, "Al146–O213": 2.73, "Al147–O259": 3.12, "Al187–O249": 2.48}, "largest_move_of_a_host_atom_angstrom": {"within 5 Å": 1.27, "beyond": 1.08}, "hirshfeld_spins": {"N271": 1.04, "O83": 0.63}, "hyperfine_couplings_MHz": [{"atom": "Ga8", "isotope": "Ga-69", "isotropic": 131.9, "principal_values": [115.1, 118.1, 162.7]}, {"atom": "O83", "isotope": "O-17", "isotropic": -31.6, "principal_values": [-69.6, -52.2, 27.1]}, {"atom": "N271", "isotope": "N-14", "isotropic": 26.9, "principal_values": [-5.8, 37.2, 49.4]}, {"atom": "Ga7", "isotope": "Ga-69", "isotropic": -6.9, "principal_values": [-8.5, -8.2, -4.0]}], "localised_orbitals": [{"eV": -0.1, "spin": "up", "filling": 1.0, "share_on_the_near_atoms": 0.92, "largest_shares": {"N271": 0.5, "O83": 0.31}}, {"eV": 3.08, "spin": "down", "filling": 0.0, "share_on_the_near_atoms": 0.87, "largest_shares": {"N271": 0.36, "O83": 0.27, "Ga8": 0.08}}, {"eV": 3.92, "spin": "down", "filling": 0.0, "share_on_the_near_atoms": 0.89, "largest_shares": {"N271": 0.49, "O83": 0.22}}], "included_correction_for_periodic_images_eV": 0.61, "near_atoms_angstrom": {"N271": [1.1, -0.72, 0.12], "Ga8": [1.62, 1.07, -0.59], "Ga25": [-1.25, -0.02, 2.02], "O83": [1.84, -1.13, 1.01], "O130": [0.25, 2.29, -0.69], "O106": [-2.18, 0.86, 0.68], "O225": [-0.83, -1.83, 1.59], "O204": [1.79, 1.73, 1.11], "Ga7": [-0.61, -2.81, 0.02], "O218": [1.07, 0.12, -2.69], "O102": [-0.57, -2.36, -1.77], "In31": [-1.61, 2.11, -1.57], "O70": [-1.95, 0.2, -2.38], "O229": [0.01, 0.94, 3.05], "Ga39": [-0.5, -0.9, -3.06], "Al149": [0.56, 3.02, 1.0], "O253": [3.3, 0.96, -1.26], "O119": [1.14, -3.66, 0.32], "Al168": [2.58, -1.62, 2.86], "O74": [3.71, -1.88, -0.9], "O206": [-0.48, 2.42, -3.49], "Ga12": [2.95, -3.09, 0.18], "O112": [-2.23, 3.85, -0.64], "O259": [3.59, -2.74, 1.98], "O75": [-2.87, 3.0, -3.31], "In40": [1.71, 4.77, -1.63], "O268": [3.98, -4.59, 0.37], "O103": [3.3, -5.11, -2.26], "O85": [5.33, 2.51, -3.18], "Ga6": [-4.45, 3.92, -3.57], "Ga3": [4.85, -5.37, -1.16], "Zn41": [3.52, -5.17, -4.2], "In23": [3.05, 3.08, -6.37], "O258": [4.13, 4.25, -5.15], "O266": [-5.03, 5.39, -2.71], "O224": [-3.89, 4.92, -5.07], "Zn50": [-5.46, 4.89, -6.25]}}, "higher_forms_without_the_electronic_search": {"HSE06": [{"eV_higher": 0.15, "net_spin_moment_mu_B": 2, "new_bonds_angstrom": {"Ga8–O130": 1.85, "Ga8–N271": 1.99, "In31–O75": 2.46, "Zn44–O259": 2.23, "Zn44–O264": 2.04, "O83–N271": 1.21, "O97–Al187": 1.97, "Al147–O233": 1.8, "Al150–O236": 2.0, "Al168–O250": 1.95}, "broken_bonds_angstrom": {"Ga6–O258": 2.83, "Ga8–O83": 2.7, "In40–O130": 2.72, "Zn44–O83": 3.22, "Zn44–O253": 3.49, "O106–Al179": 2.57, "Al146–O213": 2.58, "Al147–O259": 2.97, "Al187–O249": 2.48}}], "r²SCAN": [{"eV_higher": 0.12, "net_spin_moment_mu_B": 2, "new_bonds_angstrom": {"Ga8–O130": 1.86, "Ga8–N271": 2.0, "In31–O75": 2.44, "Zn44–O259": 2.21, "Zn44–O264": 2.04, "Zn60–O95": 2.24, "O83–N271": 1.23, "O97–Al187": 1.97, "Al147–O233": 1.8, "Al150–O236": 2.01, "Al168–O250": 1.97}, "broken_bonds_angstrom": {"Ga6–O258": 2.79, "Ga8–O83": 2.7, "In40–O130": 2.61, "Zn44–O83": 3.22, "Zn44–O253": 3.47, "O106–Al179": 2.59, "Al146–O213": 2.51, "Al147–O259": 2.98, "Al187–O249": 2.47}}, {"eV_higher": 0.46, "net_spin_moment_mu_B": 0, "new_bonds_angstrom": {"Ga7–N271": 2.29, "Ga8–O130": 1.88, "Ga8–N271": 2.04, "In31–O75": 2.41, "Zn44–O259": 2.2, "Zn44–O264": 2.05, "Zn60–O95": 2.23, "O83–N271": 1.21, "O97–Al187": 1.97, "Al147–O233": 1.8, "Al150–O236": 2.01, "Al168–O250": 1.95}, "broken_bonds_angstrom": {"Ga6–O258": 2.79, "Ga8–O83": 2.59, "In31–O106": 2.63, "In40–O130": 2.56, "Zn44–O83": 3.23, "Zn44–O253": 3.48, "O106–Al179": 2.64, "Al147–O259": 3.02, "Al187–O249": 2.46}}, {"eV_higher": 0.69, "net_spin_moment_mu_B": 0, "new_bonds_angstrom": {"Ga7–O83": 2.19, "Ga8–O130": 1.89, "Ga25–N271": 1.95, "In31–O75": 2.45, "Zn44–O259": 2.15, "Zn44–O264": 2.07, "Zn60–O95": 2.27, "O83–N271": 1.45, "O97–Al187": 1.97, "Al147–O233": 1.8, "Al150–O236": 2.01, "Al168–O250": 1.88, "Al188–O229": 2.14, "O225–N271": 1.48}, "broken_bonds_angstrom": {"Ga6–O258": 2.66, "Ga25–O225": 2.63, "In40–O130": 2.69, "Zn44–O83": 4.74, "Zn44–O253": 3.41, "O83–Al168": 3.92, "Al147–O259": 3.05, "Al187–O249": 2.47}}, {"eV_higher": 1.54, "net_spin_moment_mu_B": 0, "new_bonds_angstrom": {"Ga3–O103": 2.26, "Ga7–O83": 2.26, "Ga8–O130": 1.88, "Ga25–N271": 2.01, "Ga34–O135": 2.14, "Zn60–O95": 2.02, "Zn60–O126": 2.06, "Zn60–O263": 2.15, "O83–N271": 1.44, "Al168–N271": 2.15, "O225–N271": 1.48}, "broken_bonds_angstrom": {"Ga25–O225": 2.49, "Ga32–O135": 2.57, "In40–O130": 2.65, "Zn44–O83": 4.16, "Zn53–O253": 2.72, "Zn60–O129": 3.0, "Zn60–O140": 2.49, "O83–Al168": 3.09, "O106–Al179": 2.37}}, {"eV_higher": 1.57, "net_spin_moment_mu_B": 0, "new_bonds_angstrom": {"Ga3–O103": 2.15, "Ga8–O130": 1.86, "Ga25–N271": 1.96, "Ga34–O135": 2.13, "Zn60–O95": 2.02, "Zn60–O126": 2.05, "Zn60–O263": 2.11, "O83–N271": 1.53, "O225–N271": 1.42}, "broken_bonds_angstrom": {"Ga25–O225": 2.68, "Ga32–O135": 2.59, "In40–O130": 3.3, "Zn44–O83": 3.81, "Zn53–O253": 2.67, "Zn60–O129": 3.02, "Zn60–O140": 2.63}}, {"eV_higher": 1.61, "net_spin_moment_mu_B": 0, "new_bonds_angstrom": {"Ga3–O103": 2.21, "Ga8–O130": 1.85, "Ga25–N271": 1.95, "Ga34–O135": 2.15, "Zn60–O95": 2.11, "O83–N271": 1.53, "O225–N271": 1.42}, "broken_bonds_angstrom": {"Ga25–O225": 2.67, "Ga32–O135": 2.58, "Ga35–O256": 2.5, "In40–O130": 3.28, "Zn44–O83": 3.68}}, {"eV_higher": 1.74, "net_spin_moment_mu_B": 0, "new_bonds_angstrom": {"Ga3–O103": 2.27, "Ga7–N271": 2.01, "Ga8–O130": 1.88, "Ga25–N271": 2.05, "Ga34–O135": 2.14, "Zn60–O95": 2.02, "Zn60–O126": 2.05, "Zn60–O263": 2.1, "O225–N271": 1.25}, "broken_bonds_angstrom": {"Ga7–O225": 2.43, "Ga25–O225": 2.57, "Ga32–O135": 2.62, "In40–O130": 3.49, "Zn44–O83": 3.71, "Zn53–O253": 2.68, "Zn60–O129": 3.0, "Zn60–O140": 2.66}}, {"eV_higher": 2.04, "net_spin_moment_mu_B": 0, "new_bonds_angstrom": {"Ga3–O103": 2.29, "Ga8–O130": 1.94, "Ga8–N271": 2.28, "Ga25–O134": 2.09, "Ga25–N271": 2.05, "O98–Al182": 2.17, "Al188–O229": 2.28, "O225–N271": 1.23}, "broken_bonds_angstrom": {"Ga25–O225": 2.68, "In36–O70": 2.85, "In40–O130": 3.16, "O82–Al149": 2.61, "Al146–O225": 3.07}}]}}, {"charge": "+2", "formation_energy_eV": {"HSE06": -0.31, "HISS": -1.44, "r²SCAN": 1.81}, "in_HSE06": {"net_spin_moment_mu_B": 1, "atoms": [{"atom": "N271", "bonds_angstrom": {"O83": 1.335, "Ga8": 1.927, "Ga7": 2.195}, "bond_angles_degrees": [99.2, 108.1, 152.1], "iao_charge": -0.28}, {"atom": "Ga6", "bonds_angstrom": {"O266": 1.803, "O75": 1.861, "O224": 1.897, "O85": 1.906}, "bond_angles_degrees": [91.7, 94.6, 98.5, 109.7, 125.3, 140.9], "iao_charge": 1.06, "iao_charge_in_the_clean_stack": 1.05}, {"atom": "O258", "bonds_angstrom": {"Zn50": 1.895, "Zn41": 1.931, "In23": 2.026}, "bond_angles_degrees": [103.7, 104.0, 129.0], "iao_charge": -1.11, "iao_charge_in_the_clean_stack": -1.04}, {"atom": "Ga8", "bonds_angstrom": {"O253": 1.829, "O204": 1.838, "O130": 1.879, "N271": 1.927}, "bond_angles_degrees": [83.5, 108.9, 109.0, 113.0, 116.5, 120.9], "iao_charge": 1.04, "iao_charge_in_the_clean_stack": 1.05}, {"atom": "O83", "bonds_angstrom": {"N271": 1.335, "Al168": 1.93, "Ga12": 2.161}, "bond_angles_degrees": [91.6, 107.5, 150.9], "iao_charge": -0.42, "iao_charge_in_the_clean_stack": -0.96}, {"atom": "Ga12", "bonds_angstrom": {"O74": 1.807, "O268": 1.859, "O119": 1.911, "O259": 1.939, "O83": 2.161}, "iao_charge": 1.1, "iao_charge_in_the_clean_stack": 1.09}, {"atom": "O103", "bonds_angstrom": {"Ga3": 1.934, "Zn41": 1.963, "In40": 2.013}, "bond_angles_degrees": [110.7, 111.4, 117.7], "iao_charge": -0.94, "iao_charge_in_the_clean_stack": -0.92}, {"atom": "In31", "bonds_angstrom": {"O112": 2.054, "O130": 2.073, "O70": 2.092, "O206": 2.208, "O75": 2.263}, "iao_charge": 1.25, "iao_charge_in_the_clean_stack": 1.26}], "new_bonds_angstrom": {"Ga3–O103": 1.93, "Ga7–N271": 2.19, "Ga8–O130": 1.88, "Ga8–N271": 1.93, "Ga12–O83": 2.16, "Ga12–O259": 1.94, "In31–O75": 2.26, "Zn44–O264": 1.96, "O83–N271": 1.33, "O97–Al187": 1.96, "Al147–O233": 1.8, "Al150–O236": 2.0, "Al168–O250": 2.0}, "broken_bonds_angstrom": {"Ga6–O258": 2.8, "Ga8–O83": 2.51, "Ga12–O103": 3.23, "In31–O106": 2.75, "In40–O130": 3.31, "Zn44–O83": 3.65, "Zn44–O253": 3.42, "O82–Al149": 2.71, "Al146–O213": 2.75, "Al147–O259": 3.04, "Al187–O249": 2.47}, "largest_move_of_a_host_atom_angstrom": {"within 5 Å": 1.34, "beyond": 0.91}, "hirshfeld_spins": {"N271": 0.62, "O83": 0.24}, "hyperfine_couplings_MHz": [{"atom": "Ga8", "isotope": "Ga-69", "isotropic": -129.6, "principal_values": [-134.4, -131.5, -122.8]}, {"atom": "O83", "isotope": "O-17", "isotropic": -26.5, "principal_values": [-112.3, 15.3, 17.4]}, {"atom": "N271", "isotope": "N-14", "isotropic": 32.3, "principal_values": [-5.5, -2.6, 104.9]}, {"atom": "Ga12", "isotope": "Ga-69", "isotropic": 14.6, "principal_values": [10.7, 11.2, 21.9]}], "localised_orbitals": [{"eV": 0.02, "spin": "up", "filling": 1.0, "share_on_the_near_atoms": 0.9, "largest_shares": {"N271": 0.46, "O83": 0.29}}, {"eV": 0.1, "spin": "up", "filling": 1.0, "share_on_the_near_atoms": 0.9, "largest_shares": {"O83": 0.34, "N271": 0.32, "Ga8": 0.06}}, {"eV": 0.38, "spin": "down", "filling": 1.0, "share_on_the_near_atoms": 0.91, "largest_shares": {"O83": 0.34, "N271": 0.33, "Ga8": 0.06}}, {"eV": 3.57, "spin": "down", "filling": 0.0, "share_on_the_near_atoms": 0.82, "largest_shares": {"N271": 0.47, "O83": 0.17}}], "included_correction_for_periodic_images_eV": 0.27, "near_atoms_angstrom": {"N271": [1.01, -0.91, 0.05], "Ga8": [1.56, 0.89, -0.36], "O130": [0.19, 2.11, -0.76], "Ga25": [-1.29, 0.05, 2.1], "O83": [1.96, -1.23, 0.94], "O225": [-0.89, -1.75, 1.65], "Ga7": [-0.44, -2.56, 0.0], "O106": [-2.26, 1.09, 0.85], "O204": [1.68, 1.85, 1.2], "O102": [-0.66, -2.3, -1.85], "O70": [-1.98, 0.22, -2.4], "Al149": [0.42, 3.02, 0.77], "In31": [-1.69, 2.14, -1.63], "O218": [1.08, 0.05, -3.05], "O229": [0.0, 0.97, 3.12], "Ga39": [-0.56, -0.9, -3.14], "O253": [3.17, 0.96, -1.23], "O119": [1.16, -3.68, 0.27], "Al168": [2.53, -1.57, 2.75], "Ga12": [2.95, -3.01, 0.22], "O206": [-0.57, 2.49, -3.5], "O74": [3.79, -1.95, -0.97], "O112": [-2.16, 3.83, -0.56], "O259": [3.64, -2.72, 2.01], "O75": [-2.97, 2.99, -3.29], "In40": [1.74, 4.9, -1.66], "O268": [4.0, -4.54, 0.36], "O103": [3.32, -5.02, -2.28], "O85": [5.23, 2.47, -3.17], "Ga6": [-4.57, 3.89, -3.57], "Ga3": [4.86, -5.31, -1.15], "Zn41": [3.57, -5.2, -4.22], "In23": [3.09, 2.99, -6.37], "O258": [4.15, 4.22, -5.17], "O266": [-5.09, 5.39, -2.72], "O224": [-3.92, 4.89, -5.05], "Zn50": [-5.45, 4.86, -6.28]}}, "higher_forms_without_the_electronic_search": {"HSE06": [{"eV_higher": 0.19, "net_spin_moment_mu_B": 1, "new_bonds_angstrom": {"Ga7–N271": 2.11, "Ga8–O130": 1.87, "Ga8–N271": 1.93, "Zn44–O259": 2.16, "Zn44–O264": 2.06, "O83–N271": 1.31, "O97–Al187": 1.96, "Al147–O233": 1.81, "Al150–O236": 2.0, "Al168–O250": 2.16}, "broken_bonds_angstrom": {"Ga6–O258": 2.69, "Ga8–O83": 2.46, "In40–O130": 2.91, "Zn44–O83": 3.17, "Zn44–O253": 3.59, "O106–Al179": 2.53, "Al146–O213": 2.57, "Al147–O259": 2.97, "Al187–O249": 2.48}}], "r²SCAN": [{"eV_higher": 0.17, "net_spin_moment_mu_B": 1, "new_bonds_angstrom": {"Ga7–N271": 2.11, "Ga8–O130": 1.88, "Ga8–N271": 1.93, "Zn44–O259": 2.15, "Zn44–O264": 2.06, "O83–N271": 1.33, "O97–Al187": 1.97, "Al147–O233": 1.81, "Al150–O236": 2.01, "Al168–O250": 2.23}, "broken_bonds_angstrom": {"Ga6–O258": 2.63, "Ga8–O83": 2.45, "In40–O130": 2.74, "Zn44–O83": 3.17, "Zn44–O253": 3.56, "O106–Al179": 2.57, "Al147–O259": 3.01, "Al187–O249": 2.47}}, {"eV_higher": 0.57, "net_spin_moment_mu_B": 1, "new_bonds_angstrom": {"Ga7–N271": 2.14, "Ga8–O130": 1.88, "Ga8–N271": 1.93, "In31–O75": 2.46, "Zn60–O95": 2.19, "O83–N271": 1.34, "Al150–O236": 2.26}, "broken_bonds_angstrom": {"Ga6–O258": 2.8, "Ga8–O83": 2.5, "In40–O130": 2.67, "Zn44–O83": 2.94, "Zn53–O253": 2.54, "O106–Al179": 2.75, "Al146–O213": 2.48}}, {"eV_higher": 0.96, "net_spin_moment_mu_B": 1, "new_bonds_angstrom": {"Ga3–O103": 2.11, "Ga8–N271": 1.96, "Ga25–N271": 2.1, "In31–O75": 2.42, "Zn44–O264": 2.12, "O97–Al187": 1.97, "O130–N271": 1.38, "Al147–O233": 2.23, "Al150–O236": 2.09, "Al168–O250": 2.23}, "broken_bonds_angstrom": {"Ga6–O258": 2.54, "In40–O130": 3.57, "Zn44–O253": 3.06, "Al146–O213": 2.67, "Al187–O249": 2.47}}, {"eV_higher": 1.11, "net_spin_moment_mu_B": 1, "new_bonds_angstrom": {"Ga3–O103": 2.29, "Ga8–O130": 2.0, "Ga8–N271": 2.07, "Ga25–O134": 2.11, "Ga25–N271": 1.94, "O98–Al182": 2.22, "Al188–O229": 2.24, "O225–N271": 1.34}, "broken_bonds_angstrom": {"Ga25–O225": 2.63, "In36–O70": 2.73, "In40–O130": 3.15, "O82–Al149": 2.6, "Al146–O225": 2.81}}, {"eV_higher": 1.44, "net_spin_moment_mu_B": 1, "new_bonds_angstrom": {"Ga7–N271": 1.94, "Ga8–O130": 2.0, "Ga8–N271": 2.08, "Ga25–O134": 2.11, "O98–Al182": 2.2, "Al188–O229": 2.21, "O225–N271": 1.34}, "broken_bonds_angstrom": {"Ga7–O225": 2.59, "In40–O130": 3.14, "O82–Al149": 2.46, "Al146–O225": 3.11}}]}}, {"charge": "+1", "formation_energy_eV": {"HSE06": 2.04, "HISS": 1.58, "r²SCAN": 3.21}, "in_HSE06": {"net_spin_moment_mu_B": 0, "atoms": [{"atom": "N271", "bonds_angstrom": {"O83": 1.476, "Ga8": 1.877, "Ga7": 2.038, "Zn53": 2.288}, "bond_angles_degrees": [80.9, 96.0, 100.2, 103.7, 124.4, 143.3], "iao_charge": -0.64}, {"atom": "Ga6", "bonds_angstrom": {"O266": 1.802, "O75": 1.86, "O85": 1.9, "O224": 1.904}, "bond_angles_degrees": [91.3, 93.9, 99.4, 110.4, 124.8, 140.5], "iao_charge": 1.06, "iao_charge_in_the_clean_stack": 1.05}, {"atom": "O258", "bonds_angstrom": {"Zn50": 1.889, "Zn41": 1.935, "In23": 2.024}, "bond_angles_degrees": [103.9, 104.6, 130.0], "iao_charge": -1.11, "iao_charge_in_the_clean_stack": -1.04}, {"atom": "Ga8", "bonds_angstrom": {"O204": 1.841, "O253": 1.842, "N271": 1.877, "O130": 1.898}, "bond_angles_degrees": [83.0, 103.4, 108.2, 117.5, 121.9, 122.2], "iao_charge": 1.03, "iao_charge_in_the_clean_stack": 1.05}, {"atom": "O83", "bonds_angstrom": {"N271": 1.476, "Al168": 1.865, "Ga12": 1.964}, "bond_angles_degrees": [96.0, 102.5, 151.8], "iao_charge": -0.56, "iao_charge_in_the_clean_stack": -0.96}, {"atom": "Ga12", "bonds_angstrom": {"O74": 1.828, "O268": 1.874, "O119": 1.951, "O83": 1.964, "O259": 1.984}, "iao_charge": 1.08, "iao_charge_in_the_clean_stack": 1.09}, {"atom": "O103", "bonds_angstrom": {"Ga3": 1.941, "Zn41": 1.956, "In40": 2.006}, "bond_angles_degrees": [110.5, 111.9, 118.0], "iao_charge": -0.94, "iao_charge_in_the_clean_stack": -0.92}, {"atom": "In31", "bonds_angstrom": {"O112": 2.046, "O130": 2.07, "O70": 2.088, "O206": 2.197, "O75": 2.262}, "iao_charge": 1.24, "iao_charge_in_the_clean_stack": 1.26}], "new_bonds_angstrom": {"Ga3–O103": 1.94, "Ga7–N271": 2.04, "Ga8–O130": 1.9, "Ga8–N271": 1.88, "Ga12–O83": 1.96, "Ga12–O259": 1.98, "In31–O75": 2.26, "Zn44–O264": 1.97, "Zn53–N271": 2.29, "O82–Al176": 2.16, "O83–N271": 1.48, "O97–Al187": 1.97, "Al147–O233": 1.82, "Al150–O236": 2.01, "Al168–O250": 2.14}, "broken_bonds_angstrom": {"Ga6–O258": 2.8, "Ga8–O83": 2.51, "Ga12–O103": 3.23, "In31–O106": 2.79, "In40–O130": 3.36, "Zn44–O83": 3.5, "Zn44–O253": 3.48, "O82–Al149": 2.77, "Al146–O213": 2.87, "Al147–O259": 2.96, "Al187–O249": 2.47}, "largest_move_of_a_host_atom_angstrom": {"within 5 Å": 1.39, "beyond": 0.88}, "localised_orbitals": [{"eV": 0.31, "spin": "both", "filling": 1.0, "share_on_the_near_atoms": 0.83, "largest_shares": {"O83": 0.32, "N271": 0.27, "Ga8": 0.05}}, {"eV": 0.97, "spin": "both", "filling": 1.0, "share_on_the_near_atoms": 0.93, "largest_shares": {"N271": 0.49, "O83": 0.2}}], "included_correction_for_periodic_images_eV": 0.04, "near_atoms_angstrom": {"N271": [1.21, -1.02, -0.29], "Ga8": [1.54, 0.83, -0.32], "O130": [0.18, 2.08, -0.75], "Ga7": [-0.25, -2.42, -0.09], "Ga25": [-1.26, 0.06, 2.09], "O225": [-0.83, -1.7, 1.58], "O83": [2.14, -1.32, 0.82], "O106": [-2.26, 1.15, 0.89], "O204": [1.66, 1.82, 1.22], "O102": [-0.77, -2.27, -1.89], "Al149": [0.43, 3.0, 0.75], "O70": [-2.02, 0.27, -2.42], "In31": [-1.69, 2.17, -1.64], "O218": [0.99, 0.08, -3.12], "O229": [0.01, 0.97, 3.14], "Ga39": [-0.63, -0.88, -3.17], "O253": [3.14, 0.96, -1.22], "Zn53": [2.69, -0.95, -2.04], "O119": [1.21, -3.71, 0.22], "Al168": [2.51, -1.56, 2.63], "Ga12": [3.01, -2.97, 0.21], "O206": [-0.61, 2.53, -3.51], "O112": [-2.15, 3.84, -0.53], "O74": [3.96, -2.11, -1.09], "O259": [3.7, -2.73, 2.06], "O75": [-3.01, 3.02, -3.27], "In40": [1.72, 4.93, -1.67], "O268": [3.99, -4.56, 0.38], "O103": [3.31, -5.0, -2.28], "O85": [5.18, 2.48, -3.17], "Ga6": [-4.62, 3.89, -3.57], "Ga3": [4.85, -5.29, -1.15], "Zn41": [3.54, -5.18, -4.22], "In23": [3.06, 2.97, -6.35], "O258": [4.12, 4.24, -5.17], "O266": [-5.13, 5.4, -2.73], "O224": [-3.96, 4.89, -5.05], "Zn50": [-5.48, 4.86, -6.28]}}, "higher_forms_without_the_electronic_search": {"r²SCAN": [{"eV_higher": 0.29, "net_spin_moment_mu_B": 0, "new_bonds_angstrom": {"Ga3–O103": 2.19, "Ga8–N271": 1.92, "Ga24–O110": 2.27, "Ga25–N271": 2.14, "Ga29–O261": 1.94, "In31–O75": 2.23, "Ga39–N271": 1.99, "O97–Al187": 2.0, "O130–N271": 1.52, "Al150–O236": 2.19}, "broken_bonds_angstrom": {"Ga6–O258": 2.7, "Ga39–O261": 3.65, "In40–O130": 3.56, "Al187–O249": 2.4}}, {"eV_higher": 0.54, "net_spin_moment_mu_B": 0, "new_bonds_angstrom": {"Ga3–O103": 2.23, "Ga8–N271": 1.87, "Ga25–N271": 2.0, "O130–N271": 1.57}, "broken_bonds_angstrom": {"In40–O130": 3.34, "Al146–O213": 2.72}}, {"eV_higher": 0.96, "net_spin_moment_mu_B": 0, "new_bonds_angstrom": {"Ga7–O204": 2.13, "Ga8–O130": 1.8, "Ga8–N271": 1.91, "Ga25–O204": 1.92, "Ga29–O261": 2.1, "In31–N271": 2.27, "Ga37–O261": 2.17, "Ga39–N271": 1.95, "O97–Al187": 2.0, "O130–Al172": 1.92, "Al150–O236": 2.14, "O204–N271": 1.47}, "broken_bonds_angstrom": {"Ga6–O258": 2.8, "Ga8–O204": 2.47, "In31–O130": 4.04, "Ga39–O261": 3.48, "In40–O130": 4.06, "O82–Al171": 2.58, "Al149–O204": 4.12, "Al172–O204": 4.21, "Al187–O249": 2.37}}, {"eV_higher": 1.04, "net_spin_moment_mu_B": 0, "new_bonds_angstrom": {"Ga3–O103": 2.22, "Ga8–O130": 2.03, "Ga8–N271": 1.98, "Ga25–O134": 2.19, "Ga25–N271": 1.9, "O225–N271": 1.55}, "broken_bonds_angstrom": {"Ga25–O225": 2.72, "In40–O130": 3.27, "O82–Al149": 2.49, "Al146–O213": 2.8}}, {"eV_higher": 1.09, "net_spin_moment_mu_B": 0, "new_bonds_angstrom": {"Ga8–N271": 1.9, "Ga25–N271": 1.98, "In31–N271": 2.32, "O225–N271": 1.54}, "broken_bonds_angstrom": {"Al146–O225": 3.37}}]}}, {"charge": "0", "formation_energy_eV": {"HSE06": 4.4, "HISS": 4.34, "r²SCAN": 4.49}, "in_HSE06": {"net_spin_moment_mu_B": 1, "atoms": [{"atom": "N271", "bonds_angstrom": {"Ga8": 1.919, "Ga39": 1.944, "Ga25": 2.082}, "bond_angles_degrees": [113.3, 113.9, 132.8], "iao_charge": -0.6}, {"atom": "Ga6", "bonds_angstrom": {"O266": 1.841, "O224": 1.858, "O75": 1.874, "O85": 1.886}, "bond_angles_degrees": [92.0, 93.8, 101.1, 106.1, 130.7, 138.7], "iao_charge": 1.06, "iao_charge_in_the_clean_stack": 1.05}, {"atom": "O258", "bonds_angstrom": {"Zn50": 1.908, "Zn41": 1.951, "In23": 2.025}, "bond_angles_degrees": [103.7, 105.5, 128.8], "iao_charge": -1.12, "iao_charge_in_the_clean_stack": -1.04}, {"atom": "In31", "bonds_angstrom": {"O112": 2.01, "O130": 2.092, "O70": 2.148, "O206": 2.235, "O75": 2.253}, "iao_charge": 1.21, "iao_charge_in_the_clean_stack": 1.26}, {"atom": "O106", "bonds_angstrom": {"Ga11": 1.871, "Al179": 2.008, "Ga25": 2.046}, "bond_angles_degrees": [92.7, 123.6, 125.9], "iao_charge": -0.79, "iao_charge_in_the_clean_stack": -0.79}, {"atom": "Ga39", "bonds_angstrom": {"O102": 1.863, "O70": 1.865, "O218": 1.872, "N271": 1.944}, "bond_angles_degrees": [101.3, 103.3, 108.8, 110.5, 113.6, 117.8], "iao_charge": 1.06, "iao_charge_in_the_clean_stack": 1.09}, {"atom": "O261", "bonds_angstrom": {"Ga29": 1.933, "In36": 2.08, "In21": 2.115}, "bond_angles_degrees": [94.1, 98.5, 162.5], "iao_charge": -0.84, "iao_charge_in_the_clean_stack": -0.82}, {"atom": "O82", "bonds_angstrom": {"Al172": 1.857, "Al153": 1.899, "Al176": 2.122, "Al171": 2.129}, "bond_angles_degrees": [87.5, 90.1, 92.9, 97.1, 98.6, 172.7], "iao_charge": -0.88, "iao_charge_in_the_clean_stack": -0.87}], "new_bonds_angstrom": {"Ga8–N271": 1.92, "Ga24–O110": 2.23, "Ga25–N271": 2.08, "Ga29–O261": 1.93, "In31–O75": 2.25, "Ga39–N271": 1.94, "O82–Al176": 2.12}, "broken_bonds_angstrom": {"Ga6–O258": 2.89, "In31–O106": 2.64, "Ga39–O261": 3.68, "O82–Al149": 2.75}, "largest_move_of_a_host_atom_angstrom": {"within 5 Å": 1.29, "beyond": 0.72}, "hirshfeld_spins": {"N271": 0.78}, "hyperfine_couplings_MHz": [{"atom": "Ga8", "isotope": "Ga-69", "isotropic": -134.2, "principal_values": [-138.8, -134.4, -129.4]}, {"atom": "Ga39", "isotope": "Ga-69", "isotropic": -118.4, "principal_values": [-124.1, -119.5, -111.7]}, {"atom": "N271", "isotope": "N-14", "isotropic": 32.7, "principal_values": [-8.1, -7.6, 113.9]}, {"atom": "O130", "isotope": "O-17", "isotropic": -17.8, "principal_values": [-35.7, -8.9, -8.8]}], "localised_orbitals": [{"eV": 2.84, "spin": "down", "filling": 0.0, "share_on_the_near_atoms": 0.92, "largest_shares": {"N271": 0.66}}], "included_correction_for_periodic_images_eV": 0.0, "near_atoms_angstrom": {"N271": [0.0, 0.0, 0.0], "Ga8": [1.83, 0.58, 0.1], "Ga39": [-0.54, -0.57, -1.78], "Ga25": [-1.0, 0.06, 1.83], "O225": [-0.67, -1.88, 1.74], "O106": [-2.31, 1.26, 0.82], "O130": [0.24, 2.62, -0.87], "O102": [-0.56, -2.42, -1.58], "O204": [1.8, 1.97, 1.25], "O83": [2.71, -0.86, 0.81], "O218": [0.86, 0.05, -2.87], "Ga7": [-0.54, -2.94, 0.24], "O70": [-2.13, 0.28, -2.22], "In31": [-1.71, 2.28, -1.55], "Al149": [0.51, 3.1, 0.81], "O229": [0.13, 1.03, 3.08], "O253": [3.16, 0.89, -1.18], "Al172": [2.01, 1.62, 3.06], "Ga11": [-4.14, 0.91, 0.69], "Al179": [-2.61, 3.22, 1.15], "O206": [-0.67, 2.4, -3.52], "O112": [-2.32, 3.86, -0.47], "Al171": [-0.54, 2.7, 3.64], "O82": [1.47, 3.37, 3.38], "In36": [-2.25, 1.21, -4.37], "O75": [-3.04, 3.05, -3.19], "O261": [-2.13, -0.74, -5.09], "Al153": [3.16, 4.19, 3.13], "O85": [5.11, 2.49, -3.1], "Al176": [1.84, 3.44, 5.47], "In21": [-1.53, -2.46, -6.15], "Ga29": [-4.02, -1.04, -5.39], "Ga6": [-4.69, 3.9, -3.45], "Zn41": [3.32, -5.12, -4.17], "In23": [2.94, 3.03, -6.32], "O258": [3.96, 4.29, -5.1], "O224": [-4.08, 4.89, -4.91], "O266": [-5.41, 5.4, -2.65], "Zn50": [5.42, 4.88, -6.18]}}, "change of HSE06's formation energy in a cell of twice the area, eV": 0.0, "higher_forms_without_the_electronic_search": {"HSE06": [{"eV_higher": 0.29, "net_spin_moment_mu_B": 1, "new_bonds_angstrom": {"Ga8–N271": 1.88, "Ga25–N271": 1.98, "In31–N271": 2.24}}], "r²SCAN": [{"eV_higher": 0.16, "net_spin_moment_mu_B": 1, "new_bonds_angstrom": {"Ga8–N271": 1.88, "Ga25–N271": 1.98, "In31–N271": 2.24}}, {"eV_higher": 0.28, "net_spin_moment_mu_B": 1, "new_bonds_angstrom": {"Ga7–N271": 2.14, "Ga8–N271": 1.93, "Ga25–N271": 2.01}}, {"eV_higher": 0.59, "net_spin_moment_mu_B": 1, "new_bonds_angstrom": {"Ga7–N271": 2.11, "Ga8–N271": 1.92, "In31–N271": 2.43, "O97–Al187": 2.01}, "broken_bonds_angstrom": {"O106–Al179": 2.34, "Al187–O249": 2.39}}, {"eV_higher": 0.87, "net_spin_moment_mu_B": 1, "new_bonds_angstrom": {"Ga3–O103": 2.29, "Ga8–N271": 1.86, "Ga24–O110": 2.24, "Ga29–O261": 1.95, "In31–O75": 2.28, "Ga39–N271": 1.88, "Zn53–N271": 2.03, "O97–Al187": 2.01, "Al150–O236": 2.18}, "broken_bonds_angstrom": {"Ga6–O258": 2.84, "In31–O106": 2.75, "Ga39–O261": 3.21, "Zn53–O253": 2.57, "O82–Al149": 2.56, "O106–Al179": 2.51, "Al187–O249": 2.36}}]}}, {"charge": "−1", "formation_energy_eV": {"HSE06": 6.1, "HISS": 6.78, "r²SCAN": 5.3}, "in_HSE06": {"net_spin_moment_mu_B": 0, "atoms": [{"atom": "N271", "bonds_angstrom": {"Ga8": 1.891, "Ga39": 1.907, "Ga25": 2.059, "In31": 2.286}, "bond_angles_degrees": [83.6, 102.8, 107.8, 109.7, 112.4, 134.3], "iao_charge": -0.92}, {"atom": "Ga6", "bonds_angstrom": {"O75": 1.833, "O266": 1.852, "O224": 1.896, "O85": 1.909}, "bond_angles_degrees": [91.3, 92.3, 98.9, 105.7, 131.7, 144.2], "iao_charge": 1.06, "iao_charge_in_the_clean_stack": 1.05}, {"atom": "O258", "bonds_angstrom": {"Zn50": 1.901, "Zn41": 1.957, "In23": 2.037}, "bond_angles_degrees": [103.2, 104.3, 130.1], "iao_charge": -1.11, "iao_charge_in_the_clean_stack": -1.04}, {"atom": "Ga39", "bonds_angstrom": {"O102": 1.848, "O70": 1.885, "N271": 1.907, "O218": 1.918}, "bond_angles_degrees": [101.1, 102.2, 108.8, 110.0, 116.0, 116.6], "iao_charge": 1.02, "iao_charge_in_the_clean_stack": 1.09}, {"atom": "O261", "bonds_angstrom": {"Ga29": 2.071, "In21": 2.127, "In36": 2.135, "Ga37": 2.174}, "bond_angles_degrees": [91.3, 91.6, 95.9, 97.5, 97.8, 162.9], "iao_charge": -0.82, "iao_charge_in_the_clean_stack": -0.82}], "new_bonds_angstrom": {"Ga8–N271": 1.89, "Ga15–O203": 2.26, "Ga25–N271": 2.06, "Ga29–O261": 2.07, "In31–N271": 2.29, "Ga37–O261": 2.17, "Ga39–N271": 1.91}, "broken_bonds_angstrom": {"Ga6–O258": 2.75, "Ga39–O261": 3.9}, "largest_move_of_a_host_atom_angstrom": {"within 5 Å": 1.19, "beyond": 0.9}, "localised_orbitals": [{"eV": 0.46, "spin": "both", "filling": 1.0, "share_on_the_near_atoms": 0.86, "largest_shares": {"N271": 0.48, "O130": 0.16}}], "included_correction_for_periodic_images_eV": 0.03, "near_atoms_angstrom": {"N271": [-0.13, 0.15, -0.18], "Ga8": [1.69, 0.59, 0.0], "Ga25": [-0.95, 0.03, 1.71], "Ga39": [-0.51, -0.7, -1.85], "In31": [-1.27, 1.9, -1.11], "O225": [-0.66, -1.9, 1.72], "O106": [-2.37, 1.26, 0.86], "O83": [2.64, -0.84, 0.76], "O130": [0.54, 2.83, -0.7], "O204": [1.93, 1.88, 1.23], "Ga7": [-0.51, -2.96, 0.23], "O102": [-0.53, -2.53, -1.6], "O218": [0.88, -0.02, -2.98], "O70": [-2.16, 0.1, -2.3], "O229": [0.15, 1.02, 3.04], "O253": [3.12, 0.87, -1.24], "Al149": [0.77, 3.21, 1.06], "In36": [-2.28, 1.26, -4.23], "O75": [-3.12, 3.05, -3.44], "O261": [-1.99, -0.47, -5.45], "O85": [5.12, 2.43, -3.17], "In21": [-1.38, -2.39, -6.14], "Ga29": [-3.98, -1.05, -5.48], "Ga6": [-4.74, 3.9, -3.61], "Zn41": [3.38, -5.18, -4.13], "In23": [2.95, 2.95, -6.31], "Ga37": [-2.17, 0.5, -7.38], "O258": [3.99, 4.23, -5.11], "O266": [-5.45, 5.37, -2.74], "O224": [-4.11, 4.98, -5.03], "Zn50": [5.36, 4.89, -6.25]}}, "change of HSE06's formation energy in a cell of twice the area, eV": 0.05, "higher_forms_without_the_electronic_search": {"r²SCAN": [{"eV_higher": 0.54, "net_spin_moment_mu_B": 0, "new_bonds_angstrom": {"Ga7–N271": 2.19, "Ga8–N271": 1.9, "Ga25–N271": 2.01, "In31–N271": 2.3}}]}}], "agreement_of_the_functionals": {"formation_energies_of_one_sign": "3 of 7"}, "run_times": ["r²SCAN relaxation in our DFT code, 46 runs (270 atoms): 85 to 1,304 s each on 16 vCPUs (AMD EPYC, Intel Xeon).", "search of the defect's forms with the learned potential PET-MAD, 2 runs (270 atoms): 228 to 315 s each on 16 vCPUs (AMD EPYC).", "r²SCAN single point with a search for lower states in our DFT code, 11 runs (270 atoms): 128 to 554 s each on 16 vCPUs (AMD EPYC, Intel Xeon).", "r²SCAN rough single points on the proposed forms in our DFT code, 3 runs (270 atoms): 74 to 115 s each on 16 vCPUs (AMD EPYC, Intel Xeon).", "relaxations with a learned potential, and not DFT, 12 runs (270 atoms): 8 to 23 s each on one shared H100.", "r²SCAN relaxation in our DFT code, 5 runs (270 atoms): 22 to 39 s each on one H100.", "r²SCAN single point with a search for lower states in our DFT code, 3 runs (270 atoms): 12 to 29 s each on one H100.", "HSE06 relaxation in our DFT code, 7 runs (270 to 540 atoms): 25 to 31 s each on one H200.", "HSE06 single point with a search for lower states in our DFT code, 5 runs (270 atoms): 588 to 1,582 s each on 32 vCPUs (AMD EPYC, Intel Xeon).", "HSE06 relaxation in our DFT code, 10 runs (270 to 540 atoms): 28 to 107 s each on one H100.", "HSE06 relaxation in our DFT code, 2 runs (270 atoms): 327 to 897 s each on 16 vCPUs (AMD EPYC, Intel Xeon).", "HSE06 single point with a search for lower states in our DFT code, 11 runs (270 atoms): 37 to 404 s each on one H100.", "HISS single point with a search for lower states in our DFT code, 7 runs (270 atoms): 51 to 114 s each on one H100.", "HISS single point with a search for lower states in our DFT code (270 atoms): 559 s on 32 vCPUs (AMD EPYC).", "TASK single point with a search for lower states in our DFT code, 7 runs (270 atoms): 13 to 26 s each on one H100.", "TASK single point with a search for lower states in our DFT code (270 atoms): 145 s on 16 vCPUs (AMD EPYC)."]}